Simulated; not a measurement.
{"formula": "LiCmTe2", "space_group": "R-3m", "property": "refractive index and optical absorption", "method": {"name": "r²SCAN+rVV10 by independent particles, moved to HSE06's gap, without excitons, local fields, phonons or spin–orbit coupling", "program": "dft", "known_error": "We have no test on magnets, and in our tests on 54 other crystals with direct gaps over 1.2 eV, it missed the refractive index measured below the gap by 3% on average."}, "notes": ["In a magnet one shift for all transitions is crude, and those within an ion's own shell, which colour many such crystals, are missing. If p, d or f levels of Cm and Te form a band edge, spin–orbit coupling mixes them, which can brighten a weak or forbidden transition, though not one that parity forbids, and can shrink the spread between polarisations. r²SCAN+rVV10 misplaces the f levels of Cm, so the transitions from or to them are unreliable.", "The onsets share the error of HSE06's gap. We have no test on such magnets, and in our tests on four magnetic dioxides of actinides HSE06 missed the measured gap by 0.3 eV on average.", "The remaining notes are on the crystal's structure and ground state.", "Nearly all the compounds of Cm from which the hull is built are copies of like elements' compounds, so a missing competing phase is likelier than usual.", "The gap in r²SCAN+rVV10 is typically 20 to 30% too narrow, by our tests.", "With spin–orbit coupling a gap in r²SCAN+rVV10 is usually too narrow, so it needn't be nearer the real one than the gap without.", "r²SCAN+rVV10 can choose the wrong magnetic order, or give one to a crystal that really has none."], "caution": "Some of these results are doubtful; see the notes after them.", "values": {"refractive_index_at_long_wavelengths": 2.86, "electronic_permittivity": 8.18, "refractive_index_at_589_nm": 3.44, "refractive_index_at_589_nm_by_polarisation": {"across c": 3.56, "along c": 3.18}, "birefringence_at_long_wavelengths": 0.167, "birefringence_at_589_nm": 0.5, "abbe_number": null, "onset_of_direct_absorption_at_1_per_μm_eV": 1.94, "onset_above_band_gap_eV": 0.39, "onset_of_direct_absorption_at_10_per_μm_eV": 2.6, "direct_absorption_at_589_nm_per_μm": 2.3, "efficiency_of_an_ideal_solar_cell_0.5_μm_thick_by_direct_absorption_percent": 18.3}, "structure": {"cell": {"a": 4.394, "c": 21.098}, "sites": [["Li", "3a", 0, 0, 0], ["Cm", "3b", 0, 0, 0.5], ["Te", "6c", 0, 0, 0.253]], "relaxed_in": "r²SCAN+rVV10", "starting_structure": "a guess, made by putting other elements into another crystal's structure, with its cell estimated from like compounds, by learned potentials and a fit to DFT's volumes"}, "ground_state": {"method": "r²SCAN+rVV10", "program": "dft", "energy_above_hull_meV_per_atom": 0, "magnetic_order": "antiferromagnetic"}, "notes_on_the_results": {"notes": ["Every transition is moved up by 0.27 eV, which makes the least direct gap 1.85 eV, as in HSE06. The band gap in HSE06 is 1.55 eV, and without phonons nothing is absorbed between the two.", "The transition across r²SCAN+rVV10's least direct gap is weak: its Kane energy 2|p|²/m is 0.69 eV, as a mean over polarisations (0.99 across c and 0.07 along c). That is summed over the 2 transitions within about 0.03 eV of the lowest. The first transition at that point whose mean Kane energy is 1 eV or more lies 0.82 eV higher.", "Some polarisation reaches 1 per μm at 1.86 eV, and at 2.38 eV all of them do, a spread of 0.52 eV. By axis, it is first reached at 1.90 eV across c and 2.35 eV along c.", "Up to 9 eV, the mean ε₂, smoothed by 0.1 eV, has peaks of 12 at 2.9 eV, 10 at 3.3 eV and 12 at 5.3 eV.", "Light of 589 nm lies above the direct gap, so the index there is the real part of a complex one, which we haven't tested and which can change fast with the wavelength. The mean index rises by 0.6240 from 656 to 486 nm, for an Abbe number of 3.9, which doesn't count, since the crystal absorbs at or near those wavelengths.", "Sunlight (AM1.5G) offers 27.3 mA/cm² above the band gap of 1.55 eV, of which a film 500 nm thick on a mirror, with no reflection at its front, absorbs 16.1 by direct transitions. With only the radiative loss of a perfect absorber with that gap, a film's efficiency would be 18.3%. With so indirect a gap a real film also absorbs with a phonon's help, as silicon does, and could be far more efficient.", "The order of its spins splits polarisations that the given structure makes alike, so the spread of the onsets is unsure, and the birefringence may owe something to that order.", "Spin–orbit coupling, which is left out, narrows the band gap by an estimated 0.33 eV, and may move the onsets by as much. The absorption at 589 nm could then be much stronger. A solar cell's efficiency could be far from this one."]}, "run_times": {"this_property": ["HSE06 single point with band energies (8 atoms, 36 k-points, bands at 5 k-points, spin-polarised): 3.3 min on 16 vCPUs (Intel Xeon).", "PBEsol+U single point (8 atoms, 12 k-points, spin-polarised): 12 s on 4 vCPUs (Intel Xeon).", "HSE06 single point (8 atoms, 36 k-points, spin-polarised): 2.0 min on 16 vCPUs (Intel Xeon).", "r²SCAN+rVV10 single point with independent-particle optics, 2 runs (8 atoms, 196 k-points, spin-polarised): 42 s (1 k-point for the optics, 40 empty bands) and 13 min (66 empty bands, k·p interpolation between the k-points) on 16 vCPUs (Intel Xeon).", "Together these used 5.0 vCPU-hours."]}}